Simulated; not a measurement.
{"formula": "KAlP4O12", "space_group": "C2/m", "property": "spin–orbit splittings at the band edges", "method": {"name": "r²SCAN with spin–orbit coupling", "program": "dft", "known_error": "In our tests on 11 semiconductors with no atom heavier than tellurium, r²SCAN's split-off energies were typically 5% under the measured ones (in Carrier and Wei, arXiv:cond-mat/0403409), while its gaps are usually too narrow, and its spin splittings have had only one test against measurement (Sakano et al., arXiv:1205.3005)."}, "notes": ["The bands, and so the gap, were made self-consistent with spin–orbit coupling, with no atom moved.", "The crystal has an inversion, which with time reversal keeps every level twofold, so no band's spins are split.", "The remaining notes are on the crystal's structure and ground state.", "The gap in r²SCAN is typically 20 to 30% too narrow, by our tests."], "structure": {"cell": {"a": 16.679, "b": 12.236, "c": 5.076, "beta": 100.49}, "sites": [["K", "4i", 0.0914, 0, 0.749], ["Al", "4e", 0.25, 0.25, 0], ["P", "8j", 0.0779, 0.2237, 0.1644], ["P", "8j", 0.1907, 0.3787, 0.4703], ["O", "4g", 0, 0.2862, 0], ["O", "4i", 0.3393, 0, 0.6005], ["O", "8j", 0.0546, 0.1224, 0.2854], ["O", "8j", 0.1073, 0.3155, 0.3885], ["O", "8j", 0.1405, 0.2168, 0.9858], ["O", "8j", 0.2198, 0.37, 0.7644], ["O", "8j", 0.2498, 0.3459, 0.2949]], "relaxed_in": "r²SCAN", "starting_structure": "a measured one from the Crystallography Open Database"}, "values": {"r²SCAN_gap_without_the_coupling_eV": 6.16, "r²SCAN_gap_with_the_coupling_eV": 6.16, "valence_top_at": "Γ", "conduction_bottom_at": "Γ", "valence_spin_splitting_meV": 0, "valence_spin_splitting_coefficient_α_eV_Å": 0, "conduction_spin_splitting_meV": 0, "conduction_spin_splitting_coefficient_α_eV_Å": 0}, "ground_state": {"method": "r²SCAN", "program": "dft", "energy_above_hull_meV_per_atom": 0, "magnetic_order": "none"}, "notes_on_the_results": {"notes": ["Without the coupling, neither edge is a threefold level that lies clear of the other bands, so no split-off energy is given."]}, "run_times": {"this_property": ["r²SCAN+SOC single point with band energies (36 atoms, 24 k-points, with a search for the band edges over many further k-points): 36 s on 16 vCPUs (AMD EPYC)."]}}